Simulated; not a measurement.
{"material": "amorphous La₀.₈Ti₀.₂O₁.₃₇N₀.₁₅ on 4H-SiC", "family": "amorphous insulators on GaN and silicon carbide", "design": {"channel": "4H-SiC", "host": "La", "guest": "Ti", "share": 0.2, "nitrogen": 0.1}, "what": "one periodic stack of amorphous La₀.₈Ti₀.₂O₁.₃₇N₀.₁₅ and 4H-SiC(0001), with two interfaces", "formula": "La28Ti7C120H24N6O59Si120", "method": "Quenched from the melt with the learned potential PET-MAD, and partly relaxed in r²SCAN with the channel's inner planes held. The barriers use this stack's line-up, HSE06 edges for the channel, and dielectric-dependent PBE0 edges for the vibrating glass. The channel is two mirrored halves, whose backs are capped with hydrogen and face each other across a gap.", "check_against_measurements": {"summary": "Barriers for holes were compared with 18 photoemission values from three groups, mostly of simple oxides on GaN. A change of insulator within one group's values was 0.63 eV off, against 1.03 eV for predicting no change, but among the metal oxides alone it was hardly better than predicting no change. Barriers for electrons failed the same check (1.6 eV off, no better than no change), and oxynitrides, the interface's own dipole and the other properties are unchecked.", "properties": {"barrier for holes": {"bar": "missed, with an error in a change of 0.63 eV, where 0.5 was allowed and predicting no change gives 1.03", "least_change_taken_as_resolved": "0.65 eV"}}, "failed": {"barrier for electrons": "an error in a change of 1.63 eV, against a bar of 0.50 and 1.60 for predicting no change"}}, "known_limit": "Against 12 measured cases on GaN and SiC, ten of this method's conduction edges were within about 0.8 eV, as often high as low. MgO's was about 3 eV too low, and that of an oxide of Al and Ti 1.5 eV too high. So a change in the barrier for electrons between insulators was no better than predicting none.", "caveats": ["By our own rule, a cell is partly crystallised if its cations' strongest Bragg peak is over half a perfect crystal's. Glassy ones have 0.15 to 0.4 of it, and some lie between.", "The hybrid's gaps of these glasses can miss those of real films by about 2 eV either way. Silica's is 9.9 eV against a measured 8.9 (Afanas'ev and Stesmans, 2000), and MgO's barriers on GaN are 2.3 eV for holes and 0.1 for electrons, against a measured 1.2 and 2.8 (Supardan and colleagues, 2019)."], "quench_ps": 13.8, "partly_crystallised": false, "strongest_bragg_peak_of_the_cations": 0.287, "barriers_ev": {"electrons": 0.162, "holes": 1.087}, "r2scan_gap_at_one_k_point_ev": 1.679, "largest_force_left_ev_angstrom": 0.174, "structure_from_learned_potential": {"lattice_angstrom": [[9.228, 5.328, 0.0], [-9.228, 5.328, 0.0], [0.0, 0.0, 46.076]], "sites_fractional": [["Si", 0.0036, 0.5088, 0.5957], ["Si", 0.1663, 0.8393, 0.5946], ["Si", 0.9937, 0.0012, 0.5943], ["Si", 0.1595, 0.332, 0.5959], ["Si", 0.3409, 0.6665, 0.5986], ["Si", 0.3317, 0.1706, 0.5962], ["Si", 0.503, 0.501, 0.5964], ["Si", 0.6651, 0.8327, 0.5889], ["Si", 0.4981, 0.0004, 0.5949], ["Si", 0.6693, 0.3377, 0.596], ["Si", 0.8369, 0.6739, 0.595], ["Si", 0.8267, 0.1638, 0.5941], ["C", 0.1728, 0.672, 0.5825], ["C", 0.3338, 0.0044, 0.5815], ["C", 0.1638, 0.1676, 0.5818], ["C", 0.333, 0.498, 0.5826], ["C", 0.4978, 0.8342, 0.5806], ["C", 0.5011, 0.3349, 0.5819], ["C", 0.6665, 0.6655, 0.5805], ["C", 0.8312, 0.0022, 0.5791], ["C", 0.6637, 0.1683, 0.5812], ["C", 0.8348, 0.5047, 0.5817], ["C", 0.0002, 0.8376, 0.5804], ["C", 0.9951, 0.3348, 0.5818], ["Si", 0.1682, 0.6675, 0.5411], ["Si", 0.3335, 0.001, 0.5405], ["Si", 0.1666, 0.167, 0.5406], ["Si", 0.333, 0.4995, 0.5412], ["Si", 0.4988, 0.833, 0.5398], ["Si", 0.5, 0.3335, 0.5408], ["Si", 0.6663, 0.6659, 0.5397], ["Si", 0.8331, 0.0005, 0.5389], ["Si", 0.666, 0.1673, 0.5403], ["Si", 0.8337, 0.5008, 0.5406], ["Si", 0.0002, 0.8339, 0.54], ["Si", 0.9992, 0.3339, 0.5406], ["C", 0.1667, 0.5, 0.5266], ["C", 0.3333, 0.8333, 0.5266], ["C", 0.1667, 1.0, 0.5266], ["C", 0.3333, 0.3333, 0.5266], ["C", 0.5, 0.6667, 0.5266], ["C", 0.5, 0.1667, 0.5266], ["C", 0.6667, 0.5, 0.5266], ["C", 0.8333, 0.8333, 0.5266], ["C", 0.6667, 1.0, 0.5266], ["C", 0.8333, 0.3333, 0.5266], ["C", 0.0, 0.6667, 0.5266], ["C", 0.0, 0.1667, 0.5266], ["Si", 0.1667, 0.5, 0.4855], ["Si", 0.3333, 0.8333, 0.4855], ["Si", 0.1667, 1.0, 0.4855], ["Si", 0.3333, 0.3333, 0.4855], ["Si", 0.5, 0.6667, 0.4855], ["Si", 0.5, 0.1667, 0.4855], ["Si", 0.6667, 0.5, 0.4855], ["Si", 0.8333, 0.8333, 0.4855], ["Si", 0.6667, 1.0, 0.4855], ["Si", 0.8333, 0.3333, 0.4855], ["Si", 0.0, 0.6667, 0.4855], ["Si", 0.0, 0.1667, 0.4855], ["C", 0.1667, 0.6667, 0.4718], ["C", 0.3333, 0.0, 0.4718], ["C", 0.1667, 0.1667, 0.4718], ["C", 0.3333, 0.5, 0.4718], ["C", 0.5, 0.8333, 0.4718], ["C", 0.5, 0.3333, 0.4718], ["C", 0.6667, 0.6667, 0.4718], ["C", 0.8333, 0.0, 0.4718], ["C", 0.6667, 0.1667, 0.4718], ["C", 0.8333, 0.5, 0.4718], ["C", 0.0, 0.8333, 0.4718], ["C", 0.0, 0.3333, 0.4718], ["Si", 0.1667, 0.6667, 0.4308], ["Si", 0.3333, 0.0, 0.4308], ["Si", 0.1667, 0.1667, 0.4308], ["Si", 0.3333, 0.5, 0.4308], ["Si", 0.5, 0.8333, 0.4308], ["Si", 0.5, 0.3333, 0.4308], ["Si", 0.6667, 0.6667, 0.4308], ["Si", 0.8333, 0.0, 0.4308], ["Si", 0.6667, 0.1667, 0.4308], ["Si", 0.8333, 0.5, 0.4308], ["Si", 0.0, 0.8333, 0.4308], ["Si", 0.0, 0.3333, 0.4308], ["C", 1.0, 0.5, 0.4173], ["C", 0.1667, 0.8333, 0.4173], ["C", 0.0, 0.0, 0.4173], ["C", 0.1667, 0.3333, 0.4173], ["C", 0.3333, 0.6667, 0.4173], ["C", 0.3333, 0.1667, 0.4173], ["C", 0.5, 0.5, 0.4173], ["C", 0.6667, 0.8333, 0.4173], ["C", 0.5, 1.0, 0.4173], ["C", 0.6667, 0.3333, 0.4173], ["C", 0.8333, 0.6667, 0.4173], ["C", 0.8333, 0.1667, 0.4173], ["Si", 1.0, 0.5, 0.3762], ["Si", 0.1667, 0.8333, 0.3762], ["Si", 0.0, 0.0, 0.3762], ["Si", 0.1667, 0.3333, 0.3762], ["Si", 0.3333, 0.6667, 0.3762], ["Si", 0.3333, 0.1667, 0.3762], ["Si", 0.5, 0.5, 0.3762], ["Si", 0.6667, 0.8333, 0.3762], ["Si", 0.5, 1.0, 0.3762], ["Si", 0.6667, 0.3333, 0.3762], ["Si", 0.8333, 0.6667, 0.3762], ["Si", 0.8333, 0.1667, 0.3762], ["C", 0.1667, 0.6667, 0.3625], ["C", 0.3333, 0.0, 0.3625], ["C", 0.1667, 0.1667, 0.3625], ["C", 0.3333, 0.5, 0.3625], ["C", 0.5, 0.8333, 0.3625], ["C", 0.5, 0.3333, 0.3625], ["C", 0.6667, 0.6667, 0.3625], ["C", 0.8333, 0.0, 0.3625], ["C", 0.6667, 0.1667, 0.3625], ["C", 0.8333, 0.5, 0.3625], ["C", 0.0, 0.8333, 0.3625], ["C", 0.0, 0.3333, 0.3625], ["H", 0.1667, 0.6667, 0.3393], ["H", 0.3333, 0.0, 0.3393], ["H", 0.1667, 0.1667, 0.3393], ["H", 0.3333, 0.5, 0.3393], ["H", 0.5, 0.8333, 0.3393], ["H", 0.5, 0.3333, 0.3393], ["H", 0.6667, 0.6667, 0.3393], ["H", 0.8333, 0.0, 0.3393], ["H", 0.6667, 0.1667, 0.3393], ["H", 0.8333, 0.5, 0.3393], ["H", 0.0, 0.8333, 0.3393], ["H", 0.0, 0.3333, 0.3393], ["Si", 0.002, 0.497, 0.0073], ["Si", 0.1637, 0.8313, 0.9994], ["Si", 0.0068, 0.0013, 0.9993], ["Si", 0.1706, 0.3337, 0.0012], ["Si", 0.3288, 0.6646, 1.0], ["Si", 0.3403, 0.1729, 0.9981], ["Si", 0.5011, 0.5075, 0.0006], ["Si", 0.6709, 0.8359, 0.9997], ["Si", 0.5003, 0.9983, 0.9972], ["Si", 0.6745, 0.3322, 0.9982], ["Si", 0.8316, 0.6684, 0.9967], ["Si", 0.8377, 0.1658, 0.9994], ["C", 0.1671, 0.6686, 0.015], ["C", 0.334, 0.0005, 0.0117], ["C", 0.1725, 0.1682, 0.0135], ["C", 0.3331, 0.5013, 0.0146], ["C", 0.4999, 0.8328, 0.0125], ["C", 0.5071, 0.3381, 0.0121], ["C", 0.6693, 0.6694, 0.0137], ["C", 0.8383, 0.0012, 0.0134], ["C", 0.6679, 0.1644, 0.0125], ["C", 0.8343, 0.5009, 0.0132], ["C", 0.9992, 0.8315, 0.0132], ["C", 0.0023, 0.33, 0.015], ["Si", 0.167, 0.6677, 0.0556], ["Si", 0.3334, 0.0003, 0.0536], ["Si", 0.168, 0.1665, 0.0544], ["Si", 0.3337, 0.5005, 0.055], ["Si", 0.5002, 0.8336, 0.0539], ["Si", 0.5014, 0.3339, 0.0539], ["Si", 0.6677, 0.6676, 0.0544], ["Si", 0.834, 0.9999, 0.0543], ["Si", 0.6661, 0.1657, 0.0539], ["Si", 0.8328, 0.5005, 0.0547], ["Si", 0.9994, 0.8329, 0.0541], ["Si", 0.0001, 0.3322, 0.0557], ["C", 0.1667, 0.5, 0.0682], ["C", 0.3333, 0.8333, 0.0682], ["C", 0.1667, 1.0, 0.0682], ["C", 0.3333, 0.3333, 0.0682], ["C", 0.5, 0.6667, 0.0682], ["C", 0.5, 0.1667, 0.0682], ["C", 0.6667, 0.5, 0.0682], ["C", 0.8333, 0.8333, 0.0682], ["C", 0.6667, 1.0, 0.0682], ["C", 0.8333, 0.3333, 0.0682], ["C", 0.0, 0.6667, 0.0682], ["C", 0.0, 0.1667, 0.0682], ["Si", 0.1667, 0.5, 0.1093], ["Si", 0.3333, 0.8333, 0.1093], ["Si", 0.1667, 1.0, 0.1093], ["Si", 0.3333, 0.3333, 0.1093], ["Si", 0.5, 0.6667, 0.1093], ["Si", 0.5, 0.1667, 0.1093], ["Si", 0.6667, 0.5, 0.1093], ["Si", 0.8333, 0.8333, 0.1093], ["Si", 0.6667, 1.0, 0.1093], ["Si", 0.8333, 0.3333, 0.1093], ["Si", 0.0, 0.6667, 0.1093], ["Si", 0.0, 0.1667, 0.1093], ["C", 0.1667, 0.6667, 0.123], ["C", 0.3333, 0.0, 0.123], ["C", 0.1667, 0.1667, 0.123], ["C", 0.3333, 0.5, 0.123], ["C", 0.5, 0.8333, 0.123], ["C", 0.5, 0.3333, 0.123], ["C", 0.6667, 0.6667, 0.123], ["C", 0.8333, 0.0, 0.123], ["C", 0.6667, 0.1667, 0.123], ["C", 0.8333, 0.5, 0.123], ["C", 0.0, 0.8333, 0.123], ["C", 0.0, 0.3333, 0.123], ["Si", 0.1667, 0.6667, 0.1639], ["Si", 0.3333, 0.0, 0.1639], ["Si", 0.1667, 0.1667, 0.1639], ["Si", 0.3333, 0.5, 0.1639], ["Si", 0.5, 0.8333, 0.1639], ["Si", 0.5, 0.3333, 0.1639], ["Si", 0.6667, 0.6667, 0.1639], ["Si", 0.8333, 0.0, 0.1639], ["Si", 0.6667, 0.1667, 0.1639], ["Si", 0.8333, 0.5, 0.1639], ["Si", 0.0, 0.8333, 0.1639], ["Si", 0.0, 0.3333, 0.1639], ["C", 1.0, 0.5, 0.1775], ["C", 0.1667, 0.8333, 0.1775], ["C", 0.0, 0.0, 0.1775], ["C", 0.1667, 0.3333, 0.1775], ["C", 0.3333, 0.6667, 0.1775], ["C", 0.3333, 0.1667, 0.1775], ["C", 0.5, 0.5, 0.1775], ["C", 0.6667, 0.8333, 0.1775], ["C", 0.5, 1.0, 0.1775], ["C", 0.6667, 0.3333, 0.1775], ["C", 0.8333, 0.6667, 0.1775], ["C", 0.8333, 0.1667, 0.1775], ["Si", 1.0, 0.5, 0.2186], ["Si", 0.1667, 0.8333, 0.2186], ["Si", 0.0, 0.0, 0.2186], ["Si", 0.1667, 0.3333, 0.2186], ["Si", 0.3333, 0.6667, 0.2186], ["Si", 0.3333, 0.1667, 0.2186], ["Si", 0.5, 0.5, 0.2186], ["Si", 0.6667, 0.8333, 0.2186], ["Si", 0.5, 1.0, 0.2186], ["Si", 0.6667, 0.3333, 0.2186], ["Si", 0.8333, 0.6667, 0.2186], ["Si", 0.8333, 0.1667, 0.2186], ["C", 0.1667, 0.6667, 0.2323], ["C", 0.3333, 0.0, 0.2323], ["C", 0.1667, 0.1667, 0.2323], ["C", 0.3333, 0.5, 0.2323], ["C", 0.5, 0.8333, 0.2323], ["C", 0.5, 0.3333, 0.2323], ["C", 0.6667, 0.6667, 0.2323], ["C", 0.8333, 0.0, 0.2323], ["C", 0.6667, 0.1667, 0.2323], ["C", 0.8333, 0.5, 0.2323], ["C", 0.0, 0.8333, 0.2323], ["C", 0.0, 0.3333, 0.2323], ["H", 0.1667, 0.6667, 0.2555], ["H", 0.3333, 0.0, 0.2555], ["H", 0.1667, 0.1667, 0.2555], ["H", 0.3333, 0.5, 0.2555], ["H", 0.5, 0.8333, 0.2555], ["H", 0.5, 0.3333, 0.2555], ["H", 0.6667, 0.6667, 0.2555], ["H", 0.8333, 0.0, 0.2555], ["H", 0.6667, 0.1667, 0.2555], ["H", 0.8333, 0.5, 0.2555], ["H", 0.0, 0.8333, 0.2555], ["H", 0.0, 0.3333, 0.2555], ["O", 0.5235, 0.2511, 0.7447], ["O", 0.4931, 0.5249, 0.9656], ["Ti", 0.1393, 0.9062, 0.854], ["O", 0.1377, 0.5073, 0.6857], ["O", 0.1004, 0.5986, 0.7805], ["O", 0.5588, 0.8747, 0.8121], ["O", 0.6776, 0.8418, 0.9644], ["N", 0.8573, 0.2865, 0.7391], ["O", 0.1935, 0.1, 0.8415], ["La", 0.3139, 0.0091, 0.7382], ["O", 0.0123, 0.5238, 0.631], ["O", 0.4989, 0.992, 0.6304], ["Ti", 0.7116, 0.3364, 0.7304], ["O", 0.3319, 0.1763, 0.6316], ["La", 0.7282, 0.0598, 0.7806], ["La", 0.9809, 0.5708, 0.9452], ["La", 0.0704, 0.0118, 0.7926], ["O", 0.6986, 0.338, 0.9626], ["O", 0.0166, 0.1479, 0.9105], ["N", 0.6471, 0.187, 0.8141], ["O", 0.9244, 0.2048, 0.8145], ["O", 0.2773, 0.2756, 0.7848], ["O", 0.6161, 0.5427, 0.7891], ["O", 0.5075, 0.9579, 0.7528], ["N", 0.2643, 0.8299, 0.8477], ["Ti", 0.8091, 0.275, 0.835], ["O", 0.6773, 0.3406, 0.6316], ["O", 0.0753, 0.8839, 0.8926], ["La", 0.7791, 0.6085, 0.8651], ["O", 0.1743, 0.388, 0.7407], ["O", 0.9612, 0.9949, 0.6287], ["O", 0.7674, 0.8425, 0.784], ["O", 0.7951, 0.1783, 0.8691], ["O", 0.6232, 0.697, 0.842], ["La", 0.6829, 0.9057, 0.6523], ["O", 0.6651, 0.918, 0.9067], ["O", 0.6314, 0.6169, 0.9038], ["O", 0.3018, 0.6549, 0.9654], ["Ti", 0.4848, 0.8353, 0.7231], ["La", 0.4126, 0.4985, 0.8661], ["Ti", 0.5964, 0.708, 0.804], ["La", 0.4587, 0.2503, 0.8126], ["O", 0.4959, 0.4507, 0.6969], ["Ti", 0.148, 0.3207, 0.9275], ["O", 0.325, 0.3755, 0.911], ["O", 0.2908, 0.7719, 0.7207], ["La", 0.2308, 0.7349, 0.6628], ["O", 0.9023, 0.5472, 0.8988], ["O", 0.9885, 0.6952, 0.6899], ["O", 0.7965, 0.5301, 0.7401], ["La", 0.1172, 0.5803, 0.8712], ["O", 0.0367, 0.8354, 0.7567], ["O", 0.8953, 0.4791, 0.8349], ["O", 0.3928, 0.6035, 0.7938], ["O", 0.5489, 0.937, 0.6897], ["La", 0.7261, 0.5515, 0.6682], ["O", 0.5566, 0.4006, 0.8533], ["La", 0.9294, 0.33, 0.6616], ["O", 0.1628, 0.4009, 0.8492], ["Ti", 0.9998, 0.2314, 0.7285], ["La", 0.4768, 0.7071, 0.9322], ["O", 0.021, 0.0, 0.9644], ["O", 0.0978, 0.4507, 0.9152], ["O", 0.5578, 0.719, 0.733], ["O", 0.1548, 0.8111, 0.9638], ["La", 0.0534, 0.58, 0.7274], ["La", 0.324, 0.4479, 0.6632], ["O", 0.5229, 0.5077, 0.6317], ["La", 0.8889, 0.6149, 0.793], ["N", 0.3687, 0.6708, 0.6352], ["La", 0.0112, 0.1537, 0.862], ["La", 0.5692, 0.422, 0.9344], ["La", 0.8595, 0.8662, 0.9303], ["La", 0.1544, 0.4086, 0.794], ["O", 0.9929, 0.1785, 0.6913], ["O", 0.3747, 0.6847, 0.8843], ["O", 0.1392, 0.3255, 0.631], ["La", 0.0486, 0.9289, 0.6657], ["O", 0.3574, 0.1885, 0.9625], ["O", 0.4981, 0.9978, 0.9614], ["O", 0.1613, 0.8531, 0.6299], ["O", 0.9483, 0.0679, 0.7504], ["O", 0.8068, 0.1383, 0.6294], ["La", 0.7058, 0.1331, 0.9265], ["La", 0.8225, 0.8008, 0.7336], ["O", 0.8531, 0.177, 0.9646], ["O", 0.2967, 0.0145, 0.7889], ["La", 0.5278, 0.9247, 0.8652], ["O", 0.7138, 0.331, 0.6907], ["N", 0.826, 0.6572, 0.9599], ["La", 0.2898, 0.9993, 0.9307], ["O", 0.1675, 0.3353, 0.9661], ["O", 0.2774, 0.0226, 0.6901], ["La", 0.4897, 0.1529, 0.6627], ["O", 0.7919, 0.8168, 0.6839], ["La", 0.4461, 0.4533, 0.7468], ["O", 0.4816, 0.0611, 0.901], ["O", 0.8395, 0.6916, 0.6298], ["N", 0.9799, 0.8041, 0.8292], ["La", 0.3215, 0.8098, 0.7986]]}, "structure_after_r2scan": {"lattice_angstrom": [[9.228, 5.328, 0.0], [-9.228, 5.328, 0.0], [0.0, 0.0, 46.076]], "sites_fractional": [["Si", 0.9988, 0.5026, 0.5965], ["Si", 0.1642, 0.8368, 0.5957], ["Si", 0.9971, 0.9995, 0.5938], ["Si", 0.1581, 0.329, 0.5953], ["Si", 0.3374, 0.6635, 0.599], ["Si", 0.3302, 0.1711, 0.5959], ["Si", 0.5011, 0.4998, 0.5962], ["Si", 0.6673, 0.8333, 0.5836], ["Si", 0.4967, 0.0024, 0.5958], ["Si", 0.6653, 0.334, 0.5958], ["Si", 0.8376, 0.6725, 0.5951], ["Si", 0.8214, 0.1566, 0.5943], ["C", 0.1697, 0.6686, 0.5833], ["C", 0.3316, 0.0027, 0.5821], ["C", 0.1637, 0.1667, 0.5811], ["C", 0.3315, 0.4971, 0.5827], ["C", 0.4988, 0.834, 0.5819], ["C", 0.4996, 0.3346, 0.5816], ["C", 0.6663, 0.6653, 0.5807], ["C", 0.8331, 0.0003, 0.5786], ["C", 0.6619, 0.1663, 0.5811], ["C", 0.8326, 0.5022, 0.582], ["C", 0.0, 0.835, 0.5803], ["C", 0.9921, 0.3304, 0.5822], ["Si", 0.1673, 0.6664, 0.5416], ["Si", 0.3332, 0.0012, 0.5409], ["Si", 0.1669, 0.1667, 0.5404], ["Si", 0.3322, 0.4987, 0.5412], ["Si", 0.4984, 0.8333, 0.5396], ["Si", 0.4994, 0.3331, 0.5408], ["Si", 0.6666, 0.665, 0.5391], ["Si", 0.8345, 0.0011, 0.5383], ["Si", 0.6655, 0.1674, 0.5404], ["Si", 0.8338, 0.5004, 0.5409], ["Si", 0.0008, 0.8334, 0.5401], ["Si", 0.9981, 0.3331, 0.5409], ["C", 0.1667, 0.5, 0.5266], ["C", 0.3333, 0.8333, 0.5266], ["C", 0.1667, 1.0, 0.5266], ["C", 0.3333, 0.3333, 0.5266], ["C", 0.5, 0.6667, 0.5266], ["C", 0.5, 0.1667, 0.5266], ["C", 0.6667, 0.5, 0.5266], ["C", 0.8333, 0.8333, 0.5266], ["C", 0.6667, 1.0, 0.5266], ["C", 0.8333, 0.3333, 0.5266], ["C", 0.0, 0.6667, 0.5266], ["C", 0.0, 0.1667, 0.5266], ["Si", 0.1667, 0.5, 0.4855], ["Si", 0.3333, 0.8333, 0.4855], ["Si", 0.1667, 1.0, 0.4855], ["Si", 0.3333, 0.3333, 0.4855], ["Si", 0.5, 0.6667, 0.4855], ["Si", 0.5, 0.1667, 0.4855], ["Si", 0.6667, 0.5, 0.4855], ["Si", 0.8333, 0.8333, 0.4855], ["Si", 0.6667, 1.0, 0.4855], ["Si", 0.8333, 0.3333, 0.4855], ["Si", 0.0, 0.6667, 0.4855], ["Si", 0.0, 0.1667, 0.4855], ["C", 0.1667, 0.6667, 0.4718], ["C", 0.3333, 0.0, 0.4718], ["C", 0.1667, 0.1667, 0.4718], ["C", 0.3333, 0.5, 0.4718], ["C", 0.5, 0.8333, 0.4718], ["C", 0.5, 0.3333, 0.4718], ["C", 0.6667, 0.6667, 0.4718], ["C", 0.8333, 0.0, 0.4718], ["C", 0.6667, 0.1667, 0.4718], ["C", 0.8333, 0.5, 0.4718], ["C", 0.0, 0.8333, 0.4718], ["C", 0.0, 0.3333, 0.4718], ["Si", 0.1667, 0.6667, 0.4308], ["Si", 0.3333, 0.0, 0.4308], ["Si", 0.1667, 0.1667, 0.4308], ["Si", 0.3333, 0.5, 0.4308], ["Si", 0.5, 0.8333, 0.4308], ["Si", 0.5, 0.3333, 0.4308], ["Si", 0.6667, 0.6667, 0.4308], ["Si", 0.8333, 0.0, 0.4308], ["Si", 0.6667, 0.1667, 0.4308], ["Si", 0.8333, 0.5, 0.4308], ["Si", 0.0, 0.8333, 0.4308], ["Si", 0.0, 0.3333, 0.4308], ["C", 1.0, 0.5, 0.4173], ["C", 0.1667, 0.8333, 0.4173], ["C", 0.0, 0.0, 0.4173], ["C", 0.1667, 0.3333, 0.4173], ["C", 0.3333, 0.6667, 0.4173], ["C", 0.3333, 0.1667, 0.4173], ["C", 0.5, 0.5, 0.4173], ["C", 0.6667, 0.8333, 0.4173], ["C", 0.5, 1.0, 0.4173], ["C", 0.6667, 0.3333, 0.4173], ["C", 0.8333, 0.6667, 0.4173], ["C", 0.8333, 0.1667, 0.4173], ["Si", 1.0, 0.5, 0.3762], ["Si", 0.1667, 0.8333, 0.3762], ["Si", 0.0, 0.0, 0.3762], ["Si", 0.1667, 0.3333, 0.3762], ["Si", 0.3333, 0.6667, 0.3762], ["Si", 0.3333, 0.1667, 0.3762], ["Si", 0.5, 0.5, 0.3762], ["Si", 0.6667, 0.8333, 0.3762], ["Si", 0.5, 1.0, 0.3762], ["Si", 0.6667, 0.3333, 0.3762], ["Si", 0.8333, 0.6667, 0.3762], ["Si", 0.8333, 0.1667, 0.3762], ["C", 0.1667, 0.6667, 0.3625], ["C", 0.3333, 0.0, 0.3625], ["C", 0.1667, 0.1667, 0.3625], ["C", 0.3333, 0.5, 0.3625], ["C", 0.5, 0.8333, 0.3625], ["C", 0.5, 0.3333, 0.3625], ["C", 0.6667, 0.6667, 0.3625], ["C", 0.8333, 0.0, 0.3625], ["C", 0.6667, 0.1667, 0.3625], ["C", 0.8333, 0.5, 0.3625], ["C", 0.0, 0.8333, 0.3625], ["C", 0.0, 0.3333, 0.3625], ["H", 0.1667, 0.6667, 0.3393], ["H", 0.3333, 0.0, 0.3393], ["H", 0.1667, 0.1667, 0.3393], ["H", 0.3333, 0.5, 0.3393], ["H", 0.5, 0.8333, 0.3393], ["H", 0.5, 0.3333, 0.3393], ["H", 0.6667, 0.6667, 0.3393], ["H", 0.8333, 0.0, 0.3393], ["H", 0.6667, 0.1667, 0.3393], ["H", 0.8333, 0.5, 0.3393], ["H", 0.0, 0.8333, 0.3393], ["H", 0.0, 0.3333, 0.3393], ["Si", 0.0025, 0.4982, 0.0112], ["Si", 0.1609, 0.8276, 0.9994], ["Si", 0.0036, 0.0, 0.9988], ["Si", 0.1721, 0.3335, 0.0011], ["Si", 0.3316, 0.6642, 0.9998], ["Si", 0.3342, 0.1649, 0.9987], ["Si", 0.5005, 0.502, 0.0001], ["Si", 0.6687, 0.8357, 0.9987], ["Si", 0.4985, 0.9965, 0.9979], ["Si", 0.6694, 0.329, 0.9985], ["Si", 0.8325, 0.6687, 0.9974], ["Si", 0.8376, 0.1694, 0.9992], ["C", 0.1681, 0.6672, 0.0149], ["C", 0.3314, 0.9964, 0.0123], ["C", 0.1695, 0.166, 0.0135], ["C", 0.3348, 0.5005, 0.0143], ["C", 0.4998, 0.8322, 0.0128], ["C", 0.5031, 0.3332, 0.0122], ["C", 0.6676, 0.6679, 0.013], ["C", 0.8363, 0.0018, 0.0127], ["C", 0.6669, 0.1638, 0.0127], ["C", 0.8338, 0.4988, 0.0131], ["C", 0.9988, 0.8318, 0.0134], ["C", 0.0036, 0.3317, 0.0149], ["Si", 0.168, 0.6681, 0.056], ["Si", 0.3326, 0.9995, 0.0537], ["Si", 0.1676, 0.1661, 0.0543], ["Si", 0.3344, 0.5004, 0.0547], ["Si", 0.5005, 0.8332, 0.0539], ["Si", 0.5002, 0.3326, 0.0538], ["Si", 0.6672, 0.6678, 0.0539], ["Si", 0.8332, 0.9997, 0.0538], ["Si", 0.6656, 0.1651, 0.0539], ["Si", 0.8321, 0.5001, 0.0552], ["Si", 0.9994, 0.8335, 0.054], ["Si", 0.0004, 0.3317, 0.0561], ["C", 0.1667, 0.5, 0.0682], ["C", 0.3333, 0.8333, 0.0682], ["C", 0.1667, 1.0, 0.0682], ["C", 0.3333, 0.3333, 0.0682], ["C", 0.5, 0.6667, 0.0682], ["C", 0.5, 0.1667, 0.0682], ["C", 0.6667, 0.5, 0.0682], ["C", 0.8333, 0.8333, 0.0682], ["C", 0.6667, 1.0, 0.0682], ["C", 0.8333, 0.3333, 0.0682], ["C", 0.0, 0.6667, 0.0682], ["C", 0.0, 0.1667, 0.0682], ["Si", 0.1667, 0.5, 0.1093], ["Si", 0.3333, 0.8333, 0.1093], ["Si", 0.1667, 1.0, 0.1093], ["Si", 0.3333, 0.3333, 0.1093], ["Si", 0.5, 0.6667, 0.1093], ["Si", 0.5, 0.1667, 0.1093], ["Si", 0.6667, 0.5, 0.1093], ["Si", 0.8333, 0.8333, 0.1093], ["Si", 0.6667, 1.0, 0.1093], ["Si", 0.8333, 0.3333, 0.1093], ["Si", 0.0, 0.6667, 0.1093], ["Si", 0.0, 0.1667, 0.1093], ["C", 0.1667, 0.6667, 0.123], ["C", 0.3333, 0.0, 0.123], ["C", 0.1667, 0.1667, 0.123], ["C", 0.3333, 0.5, 0.123], ["C", 0.5, 0.8333, 0.123], ["C", 0.5, 0.3333, 0.123], ["C", 0.6667, 0.6667, 0.123], ["C", 0.8333, 0.0, 0.123], ["C", 0.6667, 0.1667, 0.123], ["C", 0.8333, 0.5, 0.123], ["C", 0.0, 0.8333, 0.123], ["C", 0.0, 0.3333, 0.123], ["Si", 0.1667, 0.6667, 0.1639], ["Si", 0.3333, 0.0, 0.1639], ["Si", 0.1667, 0.1667, 0.1639], ["Si", 0.3333, 0.5, 0.1639], ["Si", 0.5, 0.8333, 0.1639], ["Si", 0.5, 0.3333, 0.1639], ["Si", 0.6667, 0.6667, 0.1639], ["Si", 0.8333, 0.0, 0.1639], ["Si", 0.6667, 0.1667, 0.1639], ["Si", 0.8333, 0.5, 0.1639], ["Si", 0.0, 0.8333, 0.1639], ["Si", 0.0, 0.3333, 0.1639], ["C", 1.0, 0.5, 0.1775], ["C", 0.1667, 0.8333, 0.1775], ["C", 0.0, 0.0, 0.1775], ["C", 0.1667, 0.3333, 0.1775], ["C", 0.3333, 0.6667, 0.1775], ["C", 0.3333, 0.1667, 0.1775], ["C", 0.5, 0.5, 0.1775], ["C", 0.6667, 0.8333, 0.1775], ["C", 0.5, 1.0, 0.1775], ["C", 0.6667, 0.3333, 0.1775], ["C", 0.8333, 0.6667, 0.1775], ["C", 0.8333, 0.1667, 0.1775], ["Si", 1.0, 0.5, 0.2186], ["Si", 0.1667, 0.8333, 0.2186], ["Si", 0.0, 0.0, 0.2186], ["Si", 0.1667, 0.3333, 0.2186], ["Si", 0.3333, 0.6667, 0.2186], ["Si", 0.3333, 0.1667, 0.2186], ["Si", 0.5, 0.5, 0.2186], ["Si", 0.6667, 0.8333, 0.2186], ["Si", 0.5, 1.0, 0.2186], ["Si", 0.6667, 0.3333, 0.2186], ["Si", 0.8333, 0.6667, 0.2186], ["Si", 0.8333, 0.1667, 0.2186], ["C", 0.1667, 0.6667, 0.2323], ["C", 0.3333, 0.0, 0.2323], ["C", 0.1667, 0.1667, 0.2323], ["C", 0.3333, 0.5, 0.2323], ["C", 0.5, 0.8333, 0.2323], ["C", 0.5, 0.3333, 0.2323], ["C", 0.6667, 0.6667, 0.2323], ["C", 0.8333, 0.0, 0.2323], ["C", 0.6667, 0.1667, 0.2323], ["C", 0.8333, 0.5, 0.2323], ["C", 0.0, 0.8333, 0.2323], ["C", 0.0, 0.3333, 0.2323], ["H", 0.1667, 0.6667, 0.2555], ["H", 0.3333, 0.0, 0.2555], ["H", 0.1667, 0.1667, 0.2555], ["H", 0.3333, 0.5, 0.2555], ["H", 0.5, 0.8333, 0.2555], ["H", 0.5, 0.3333, 0.2555], ["H", 0.6667, 0.6667, 0.2555], ["H", 0.8333, 0.0, 0.2555], ["H", 0.6667, 0.1667, 0.2555], ["H", 0.8333, 0.5, 0.2555], ["H", 0.0, 0.8333, 0.2555], ["H", 0.0, 0.3333, 0.2555], ["O", 0.5031, 0.1856, 0.7381], ["O", 0.4921, 0.504, 0.9646], ["Ti", 0.1129, 0.8661, 0.8549], ["O", 0.1316, 0.478, 0.6858], ["O", 0.0748, 0.5342, 0.7815], ["O", 0.5328, 0.8304, 0.8122], ["O", 0.6725, 0.8434, 0.963], ["N", 0.841, 0.2237, 0.7361], ["O", 0.1634, 0.0505, 0.8386], ["La", 0.2865, 0.9616, 0.7374], ["O", 0.9994, 0.5059, 0.632], ["O", 0.4931, 0.9923, 0.6313], ["Ti", 0.6963, 0.274, 0.7267], ["O", 0.3294, 0.1855, 0.6313], ["La", 0.7056, 0.0224, 0.779], ["La", 0.9486, 0.5316, 0.9466], ["La", 0.0235, 0.9423, 0.7927], ["O", 0.6875, 0.3359, 0.9627], ["O", 0.9541, 0.1098, 0.9137], ["N", 0.6362, 0.1522, 0.8131], ["O", 0.9075, 0.155, 0.8143], ["O", 0.2823, 0.2339, 0.7835], ["O", 0.6165, 0.539, 0.7802], ["O", 0.4794, 0.8994, 0.7537], ["N", 0.251, 0.8058, 0.8497], ["Ti", 0.7969, 0.2276, 0.835], ["O", 0.6641, 0.3305, 0.6312], ["O", 0.068, 0.8963, 0.8932], ["La", 0.7505, 0.5539, 0.8643], ["O", 0.1609, 0.3315, 0.7406], ["O", 0.9713, 0.9971, 0.628], ["O", 0.7451, 0.8226, 0.7832], ["O", 0.7707, 0.1275, 0.8689], ["O", 0.615, 0.6536, 0.8404], ["La", 0.6177, 0.8501, 0.6507], ["O", 0.65, 0.8659, 0.9047], ["O", 0.5833, 0.5458, 0.9019], ["O", 0.3102, 0.6565, 0.9652], ["Ti", 0.4449, 0.775, 0.7241], ["La", 0.3886, 0.4593, 0.8631], ["Ti", 0.5759, 0.6725, 0.8038], ["La", 0.4143, 0.1703, 0.8158], ["O", 0.4751, 0.3805, 0.6926], ["Ti", 0.1058, 0.2784, 0.9296], ["O", 0.2606, 0.3017, 0.9077], ["O", 0.2544, 0.7275, 0.7228], ["La", 0.2023, 0.7119, 0.6641], ["O", 0.9122, 0.5592, 0.9002], ["O", 0.9657, 0.6549, 0.6905], ["O", 0.7722, 0.4594, 0.7397], ["La", 0.0994, 0.5443, 0.872], ["O", 0.9776, 0.7522, 0.7611], ["O", 0.8761, 0.4296, 0.8387], ["O", 0.3682, 0.5494, 0.8036], ["O", 0.5065, 0.8748, 0.6903], ["La", 0.7283, 0.5265, 0.6663], ["O", 0.5245, 0.3498, 0.8509], ["La", 0.9278, 0.295, 0.6606], ["O", 0.1356, 0.3563, 0.8499], ["Ti", 0.9916, 0.1765, 0.7265], ["La", 0.4677, 0.6685, 0.9308], ["O", 0.0133, 0.9993, 0.9638], ["O", 0.0687, 0.4167, 0.9166], ["O", 0.5021, 0.6443, 0.7319], ["O", 0.1476, 0.7977, 0.9642], ["La", 0.0274, 0.5251, 0.7277], ["La", 0.321, 0.4287, 0.663], ["O", 0.5238, 0.5145, 0.6315], ["La", 0.8587, 0.5467, 0.793], ["N", 0.3705, 0.6725, 0.6357], ["La", 0.0038, 0.1185, 0.8654], ["La", 0.5188, 0.3594, 0.9333], ["La", 0.8639, 0.8424, 0.9299], ["La", 0.1413, 0.3512, 0.7935], ["O", 0.0036, 0.143, 0.6886], ["O", 0.3547, 0.6435, 0.884], ["O", 0.1397, 0.3217, 0.6305], ["La", 0.0121, 0.9084, 0.6669], ["O", 0.3414, 0.1652, 0.963], ["O", 0.4958, 0.9968, 0.9624], ["O", 0.1551, 0.8466, 0.6309], ["O", 0.9447, 0.01, 0.7463], ["O", 0.7914, 0.1122, 0.6286], ["La", 0.6989, 0.0788, 0.9276], ["La", 0.7768, 0.7349, 0.7356], ["O", 0.8616, 0.2007, 0.9648], ["O", 0.2569, 0.9471, 0.7876], ["La", 0.5141, 0.8885, 0.8647], ["O", 0.7139, 0.2921, 0.6876], ["N", 0.8325, 0.6556, 0.9609], ["La", 0.2841, 0.9698, 0.9306], ["O", 0.1738, 0.3358, 0.9662], ["O", 0.2476, 0.9775, 0.6895], ["La", 0.463, 0.1459, 0.6643], ["O", 0.7543, 0.773, 0.6849], ["La", 0.4307, 0.3883, 0.7443], ["O", 0.4779, 0.0282, 0.9022], ["O", 0.8382, 0.6892, 0.6301], ["N", 0.9522, 0.7466, 0.8313], ["La", 0.2908, 0.7537, 0.7996]]}, "definitions": "The barrier for holes is the channel's valence edge less the insulator's, and that for electrons is the insulator's conduction edge less the channel's. By our own rule, the glass's valence edge passes over one filled level for every 20 anions, which in oxides usually puts it 0.2 to 0.7 eV under the highest, and with nitrogen can put it further. Its conduction edge passes over up to as many empty levels that are spread over fewer than ten atoms.", "run_times": ["r²SCAN and HSE06 on the channel's crystal (8 atoms): 8 s on 16 vCPUs (Intel Xeon).", "melt, quench and vibrations of the glass with PET-MAD, 6 runs (101 atoms): 1,390 to 2,125 s each on 4 vCPUs (AMD EPYC).", "r²SCAN relaxation of the glass in the DFT code, 6 runs (101 atoms): 418 to 1,112 s each on 16 vCPUs (AMD EPYC, Intel Xeon).", "levels of the glass in the DFT code, once with HSE06 and twice with dielectric-dependent PBE0, 6 runs (101 atoms): 565 to 717 s each on 16 vCPUs (Intel Xeon).", "melt and quench of the insulator on the channel with PET-MAD, 10 runs (268 atoms): 666 to 2,121 s each on 16 vCPUs (AMD EPYC, Intel Xeon).", "r²SCAN relaxation of the stack in the DFT code, 10 runs (364 atoms): 307 to 1,078 s each on 16 vCPUs (Intel Xeon)."]}